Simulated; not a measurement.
{"formula": "CaMgPtIn", "space_group": "Cmc2_1", "property": "plasma frequency and Fermi velocity", "method": {"name": "r²SCAN", "program": "The DFT code and BoltzTraP2 26.3.1", "known_error": "In our tests on 28 metals, its plasma frequencies missed the measured ones by 13% in the median and were mostly too high, most of all in the magnets Fe and FeSn, at 1.7 and 2.6 times the measured."}, "notes": ["BoltzTraP2 interpolated the bands from 1328 irreducible k-points. The sums over the Fermi surface are at 300 K, without spin–orbit coupling. The plasma frequency is Drude's, unscreened. All electrons are taken to have one mean free path λ, which isn't calculated. Correlations that make electrons heavier are left out."], "structure": {"cell": {"a": 4.272, "b": 10.344, "c": 8.098}, "sites": [["Ca", "4a", 0, 0.0609, 0], ["Mg", "4a", 0, 0.3403, 0.1942], ["Pt", "4a", 0, 0.2251, 0.5023], ["In", "4a", 0, 0.3579, 0.8032]], "relaxed_in": "r²SCAN", "starting_structure": "a calculated one from the Open Quantum Materials Database"}, "values": {"plasma_frequency_eV": 4.08, "rms_fermi_velocity_1e5_m_per_s": 5.94, "resistivity_times_mean_free_path_1e-16_ohm_m2": 19.5, "lowest_plasma_frequency_eV": 2.49, "highest_plasma_frequency_eV": 4.74, "resistivity_times_mean_free_path_along_best_axis_1e-16_ohm_m2": 13.7, "resistivity_times_mean_free_path_along_worst_axis_1e-16_ohm_m2": 40.2}, "ground_state": {"method": "r²SCAN", "program": "dft", "energy_above_hull_meV_per_atom": 0, "magnetic_order": "none"}, "notes_on_the_results": {"notes": ["The plasma frequency is 4.74 eV along a, 4.62 along c and 2.49 along b, with a root mean square of 4.08. On their own k-mesh, these sums have 0.40 states per eV and atom at the Fermi level.", "The resistivity times λ is 13.7 × 10⁻¹⁶ Ω m² along a, 17.9 along c and 40.2 along b, with a harmonic mean of 19.5."]}, "run_times": {"this_property": ["r²SCAN single point with band energies (8 atoms, 240 k-points, bands at 90 k-points): 35 s on 4 vCPUs (AMD EPYC).", "r²SCAN single point with band energies, 6 runs (8 atoms, 240 k-points): from 20 s (bands at 200 k-points) to 48 s (bands at 1,328 k-points) on 16 vCPUs (AMD EPYC), summing to 2.8 min.", "BoltzTraP2, band interpolation and Boltzmann transport, 4 runs (8 atoms, 5 bands): from 6 s (90 irreducible k-points) to 15 s (1,328 irreducible k-points) on 4 vCPUs (AMD EPYC), summing to 37 s.", "Together these used 49 vCPU-minutes."]}}